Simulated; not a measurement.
{"title": "Selective deposition: the packing of a layer of Hacac [acetylacetone (enol)] on amorphous Al₂O₃ with 7.2 OH per nm²", "series": [{"series": "Selective deposition: a layer of Hacac [acetylacetone (enol)] on each surface", "what_changes": "the surface"}, {"series": "Selective deposition: a layer of each inhibitor on amorphous Al₂O₃ with 7.2 OH per nm²", "what_changes": "the inhibitor"}], "layer": "a layer of C₅H₇O₂ from Hacac, held by O–Al bonds, in place of some of the face's OH", "equation": "Hacac + OH* → C₅H₇O₂* + H₂O", "notation": "A star marks what is bound to the surface.", "method": {"slab": "The slab was cut from a glass that the learned potential PET-MAD-S 1.6 quenched from the melt, and that r²SCAN+rVV10 relaxed to zero stress. Its lower part is held, and carries three split water molecules. That potential placed the water, and annealed the slab, and r²SCAN+rVV10 then chose among several forms. For this record DFT relaxed all but the 52 held atoms of the slab's 111 (Al₃₆H₁₄O₆₁), in a periodic cell of 10.36 by 10.70 Å at 90° (1.11 nm²) that is 30 Å high.", "dft": "Plane-wave PAW DFT, with a cutoff of 540 eV (around which the plane waves fade out), the Γ point alone, Gaussian smearing of 0.01 eV and a dipole correction. Each gas is one molecule in a box, at the same cutoff. Structures were converged on r²SCAN+rVV10's own forces, nearly always to 0.04 eV/Å, and to 0.1 unless a doubt says otherwise, by our optimiser, in which a learned potential only chooses the next point. Each energy is then a single point with a search for lower electronic states, magnetic ones included. The values in HSE06-D3(BJ), optB88-vdW, rev-vdW-DF2 and ωB97M-V are such single points on r²SCAN+rVV10's structures, and not those methods' own minima or saddles.", "form": "Its form is the product of a first reaction on the clean face: condensation of its O–H with the face's O–H group. Our rule on r²SCAN+rVV10's rates picked it as the likeliest to last, of the forms that were calculated.", "search": "Molecules were added one at a time, from 405 starts in all, which the potential PET-MAD (PET-MAD-S 1.6, learned from r²SCAN without spin), with D3(BJ) added, relaxed and ranked. In that search each took the lowest site that was left, and the earlier ones kept theirs, though DFT may have preferred other sites at each coverage. The best were also annealed from 450 K with a second learned potential. At each listed coverage DFT took a few steps from the best few of each search, and relaxed the lowest. A lower packing may exist."}, "known_errors": ["This method's transition states missed our check against measurements: r²SCAN+rVV10 put 18 of 19, mostly of small molecules on silicon and metals, lower against the gas than experiments do, and was off by 0.38 eV on average (76% of their mean size, or 3.7 decades in a rate at 250 °C), and rev-vdW-DF2 by 0.30 eV (59%). A second check judged r²SCAN+rVV10's mean errors by pass marks that we fixed beforehand. Its measurements are mostly of small molecules, and its desorptions mostly of weakly bound ones, near 200 K. The 55 free-energy barriers to desorption from metals were 22% off, mostly too high, which passes, but is no better than guessing one value for all (rev-vdW-DF2 was 30% off, mostly too low, and misses). Without Au and Ag r²SCAN+rVV10's error is 32%, which would miss. The 31 on bare oxides and graphite were 18% off, which passes (rev-vdW-DF2 was 29% off, and misses). The 20 prefactors of desorption were 1.5 decades off, mostly too high, which only just passes, but is no better than guessing one value for all. The 16 free-energy barriers to a first reaction on metals were 26% off, mostly too low, which misses (rev-vdW-DF2 was 26% off, mostly too low, and misses). The 14 free-energy barriers to a layer's decomposition on metals were 51% off, mostly too high, which misses, and is no better than guessing one value for all (rev-vdW-DF2 was 50% off, and misses). The worst was four times too high, in a perfect layer that left its fragments no free site, and 3 more layers gave no value. The 10 chances that a precursor reacts at a collision were 4.2 decades off, too high in 8, which misses, and is no better than guessing one value for all (rev-vdW-DF2 was 4.0 decades off, too high in 8, and misses). About half of those references are our estimates from the dose that saturates a face, whereas the calculation is for its best site. The 12 chances that H₂ or CH₄ reacts at a collision with a metal were 1.6 decades off, too high in 12, which passes (rev-vdW-DF2 was 1.0 decades off, too high in 10, and passes). The 43 full layers' densities were 27% off, which misses. On metals the outcome was right for 42 of 43 molecules that react on heating, and 18 of 27 that leave whole, which misses. Another 5 of its slowest cases hadn't ended. No rate was checked for a precursor of Mo, Ru or Hf, on a native oxide, or for any precursor on a layer.", "Of 30 random early layers that were searched again, twice as hard and from another seed, 28 (nine on conductors) were compared in r²SCAN+rVV10, as the other two had since been given another form. The full layer's count changed in 10 (36%), by one molecule in seven and by two in three, so its density is rough. At the same coverage the mean energy of adding moved by 0.05 eV on average (4% of its mean size), either way. The first molecule's moved by over 0.1 eV in five, and by 0.69 eV (32%) at most.", "This is one patch of 1.1 nm² of one glass, whose sites differ from each other and from other patches'.", "Every molecule takes one form, that of the first on the clean face, and counts only if it lies about as close to the face as that. Later reactions, such as further bonds to the face or cross-links, are left out, as are the barriers to adding each molecule. The cell holds a whole number of molecules, so the density comes in steps of 0.90 per nm². A real layer has disorder and gaps that so small a cell can't show.", "Energies are electronic ones, extrapolated to no smearing, with no zero-point, thermal or entropy terms and no spin–orbit coupling. They hold for this slab and coverage, and the slab's size wasn't varied for this case.", "These are calculated steps on ideal slabs, and no forecast of whether or where a film grows, even where the methods agree. A rule that we built on such steps called 22 of 50 published cases of selective deposition rightly (44%), where always saying “no selectivity” gets 25.", "The Al₂O₃ slab isn't in its lowest form. The values here count from the slab as it was prepared, unless they say otherwise."], "coverages": {"about": "An energy of adding is the equation's, for each molecule that was added since the row before, and is negative where that is favourable. Heights are those of each molecule's top atom above the clean face's four highest heavy atoms. The hidden share and the widest opening (a circle's diameter) are of the molecules' van der Waals spheres, seen from straight above. The spacing is the mean distance to the nearest molecule's foot. Charges are Bader's, for each molecule's largest fragment. All but the energies are r²SCAN+rVV10's.", "in_order": [{"molecules": 0, "per_nm2": 0.0, "protons_on_the_face": {"O–H": 8}, "dipole_e_Å": -0.24, "levels_from_the_vacuum_eV": {"highest_filled": -6.73, "lowest_empty": -2.13}}, {"molecules": 1, "per_nm2": 0.9, "energy_of_adding_eV": {"r²SCAN+rVV10": -0.67, "rev-vdW-DF2": -0.56, "optB88-vdW": -0.74, "HSE06-D3(BJ)": -0.71, "ωB97M-V": -0.78}, "bonds_to_the_face": {"O–Al": {"for_each_molecule": 2.0, "mean_Å": 1.88}}, "heights_Å": [3.4], "spacing_Å": 10.4, "hidden_share": 0.31, "widest_opening_Å": 6.8, "charge_e": -0.89, "protons_on_the_face": {"O–H": 7}, "dipole_e_Å": 0.39, "levels_from_the_vacuum_eV": {"highest_filled": -5.72, "lowest_empty": -1.92}}, {"molecules": 2, "per_nm2": 1.8, "bonds_to_the_face": {"O–Al": {"for_each_molecule": 1.5, "mean_Å": 1.87}}, "hydrogen_bonds": {"the face's O–H to its O": {"for_each_molecule": 1.5, "mean_Å": 1.81}}, "heights_Å": [3.4, 3.8], "spacing_Å": 6.7, "hidden_share": 0.59, "widest_opening_Å": 4.6, "charge_e": -0.87, "protons_on_the_face": {"O–H": 6}, "dipole_e_Å": 0.37, "levels_from_the_vacuum_eV": {"highest_filled": -5.49, "lowest_empty": -1.85}}, {"molecules": 3, "per_nm2": 2.7, "bonds_to_the_face": {"O–Al": {"for_each_molecule": 2.3, "mean_Å": 1.93}}, "heights_Å": [3.3, 3.6, 4.4], "spacing_Å": 3.8, "hidden_share": 0.77, "widest_opening_Å": 2.4, "charge_e": -0.91, "protons_on_the_face": {"O–H": 5}, "dipole_e_Å": 0.96, "levels_from_the_vacuum_eV": {"highest_filled": -4.82, "lowest_empty": -1.78}}, {"molecules": 4, "per_nm2": 3.6, "is": "the full layer", "bonds_to_the_face": {"O–Al": {"for_each_molecule": 2.0, "mean_Å": 1.92}}, "hydrogen_bonds": {"the face's O–H to its O": {"for_each_molecule": 0.5, "mean_Å": 2.01}}, "heights_Å": [3.6, 3.9, 4.3, 4.3], "spacing_Å": 4.1, "hidden_share": 0.92, "widest_opening_Å": 2.2, "charge_e": -0.9, "protons_on_the_face": {"O–H": 4}, "dipole_e_Å": 0.87, "levels_from_the_vacuum_eV": {"highest_filled": -4.69, "lowest_empty": -1.85}}, {"molecules": 5, "per_nm2": 4.5, "is": "one more than the full layer", "bonds_to_the_face": {"O–Al": {"for_each_molecule": 2.0, "mean_Å": 1.91}}, "hydrogen_bonds": {"the face's O–H to its O": {"for_each_molecule": 0.4, "mean_Å": 1.96}}, "heights_Å": [3.5, 3.6, 4.0, 4.8, 5.5], "spacing_Å": 3.3, "hidden_share": 0.99, "widest_opening_Å": 0.7, "charge_e": -0.89, "protons_on_the_face": {"O–H": 3}, "dipole_e_Å": 0.65, "levels_from_the_vacuum_eV": {"highest_filled": -4.79, "lowest_empty": -1.97}}]}, "full_layer": {"criterion": "By our own criterion the layer is full once further molecules would each gain over 0.8 eV less than the first, on average. That includes 0.1 eV, as its first molecule lies deeper than in the separate calculation on the clean face. The rest is, roughly and within bounds of our own, how much more weakly a molecule could bind and still be taken up and stay at 200 °C.", "molecules": 4, "per_nm2": 3.6, "count_by_each_method_among_the_listed_coverages": {"r²SCAN+rVV10": 4, "rev-vdW-DF2": 4, "optB88-vdW": 4, "HSE06-D3(BJ)": 3, "ωB97M-V": 4}}, "values": [{"quantity": "the energy of adding the first molecule", "eV": {"r²SCAN+rVV10": -0.67, "rev-vdW-DF2": -0.56, "optB88-vdW": -0.74, "HSE06-D3(BJ)": -0.71, "ωB97M-V": -0.78}, "agreement": "The slab's 5 methods with dispersion agree on the sign, and span 0.22 eV, or 33% of r²SCAN+rVV10's value."}, {"quantity": "the mean energy of adding a molecule, up to the full layer", "eV": {"r²SCAN+rVV10": -0.31, "rev-vdW-DF2": -0.2, "optB88-vdW": -0.41, "HSE06-D3(BJ)": -0.31, "ωB97M-V": -0.45}, "agreement": "The slab's 5 methods with dispersion agree on the sign, and span 0.25 eV, or 81% of r²SCAN+rVV10's value."}], "structure": {"about": "The full layer as r²SCAN+rVV10 relaxed it, in Å, without the hydrogens on carbon. The vacuum lies along +z.", "cell_in_the_plane": [[10.36, 0.0], [-0.07, 10.7]], "molecules": ["C 12.84 2.86 17.84; C 11.35 2.85 17.83; O 10.78 2.57 16.73; C 10.64 3.11 19.01; C 9.24 3.08 19.03; C 8.52 3.17 20.34; O 8.52 2.92 18.00", "C 3.57 10.62 20.31; C 3.76 9.94 18.95; O 3.93 10.66 17.95; C 3.70 8.51 18.95; C 3.51 7.76 17.80; C 3.64 6.27 17.84; O 3.20 8.33 16.70", "C 6.42 5.95 19.44; C 7.29 5.99 18.22; O 6.78 5.67 17.11; C 8.63 6.36 18.36; C 9.47 6.54 17.29; C 10.92 6.48 17.54; O 9.04 6.69 16.06", "C 11.36 10.20 17.84; C 9.90 10.09 17.65; O 9.48 9.71 16.48; C 9.04 10.37 18.70; C 7.66 10.20 18.55; C 6.78 10.20 19.75; O 7.11 10.06 17.41"], "atoms_of_the_face_that_they_are_bonded_to": "Al 2.92 8.29 14.87; Al 8.99 2.57 16.17; Al 7.99 10.66 15.78; Al 10.01 7.00 14.39; Al 7.55 5.57 15.37"}, "run_times": ["search for a layer's packing with the learned potential PET-MAD and D3(BJ), 5 runs (125 to 181 atoms): 377 to 527 s each on 32 vCPUs (AMD EPYC).", "r²SCAN+rVV10 relaxation, with the learned potential PET-MAD choosing the steps, 3 runs (111 to 147 atoms): 24 to 70 s each on 16 vCPUs (AMD EPYC).", "r²SCAN+rVV10 single point, with a search for lower electronic states, 8 runs (111 to 171 atoms): 34 to 69 s each on 16 vCPUs (AMD EPYC).", "anneals by molecular dynamics, and relaxations with a learned potential, and not DFT, 5 runs (123 to 171 atoms): 105 to 189 s each on one shared H100.", "r²SCAN+rVV10 start of a relaxation, with the learned potential PET-MAD choosing the steps, 25 runs (123 to 171 atoms): 35 to 80 s each on 16 vCPUs (AMD EPYC, Intel Xeon).", "r²SCAN+rVV10 relaxation of a molecule in the DFT code, with the learned potential PET-MAD choosing the steps, 2 runs (3 to 15 atoms): 21 to 35 s each on 8 vCPUs (AMD EPYC).", "r²SCAN+rVV10 single point of a molecule in the DFT code, with a search for lower electronic states, 2 runs (3 to 15 atoms): 16 to 32 s each on 8 vCPUs (AMD EPYC).", "search for a layer's weakest molecule with the learned potential PET-MAD and D3(BJ) (167 atoms): 113 s on 16 vCPUs (AMD EPYC).", "rev-vdW-DF2 single point, with a search for lower electronic states, 6 runs (111 to 171 atoms): 30 to 57 s each on 16 vCPUs (AMD EPYC, Intel Xeon).", "optB88-vdW single point, with a search for lower electronic states, 6 runs (111 to 171 atoms): 28 to 55 s each on 16 vCPUs (AMD EPYC, Intel Xeon).", "HSE06-D3(BJ) single point, with a search for lower electronic states, 6 runs (111 to 171 atoms): 15 to 20 s each on one H200.", "ωB97M-V single point, with a search for lower electronic states, 6 runs (111 to 171 atoms): 22 to 27 s each on one H200.", "rev-vdW-DF2 single point of a molecule in the DFT code, with a search for lower electronic states, 2 runs (3 to 15 atoms): 9 to 20 s each on 8 vCPUs (AMD EPYC).", "optB88-vdW single point of a molecule in the DFT code, with a search for lower electronic states, 2 runs (3 to 15 atoms): 9 to 18 s each on 8 vCPUs (AMD EPYC).", "HSE06-D3(BJ) single point of a molecule in the DFT code, with a search for lower electronic states, 2 runs (3 to 15 atoms): 10 to 26 s each on 8 vCPUs (AMD EPYC).", "ωB97M-V single point of a molecule in the DFT code, with a search for lower electronic states, 2 runs (3 to 15 atoms): 28 to 61 s each on 8 vCPUs (AMD EPYC)."]}